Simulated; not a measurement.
{"series": "Guests making the same hops into vacancies of amorphous Cu₅₀Ta₅₀, in which only the guest changes", "guest": "Ti", "host": "amorphous Cu₅₀Ta₅₀", "what": "One Ti atom on a site of Cu or Ta, hopping into a vacancy of that site's element beside it. A real glass needn't diffuse by vacancies, which can close up, above all when it's warm.", "method": "Plane-wave PAW DFT in our DFT code, in neutral cells at the host's own lattice, with a Gaussian smearing of 0.1 eV and no vibrational terms. r²SCAN relaxed the atoms to about 0.025 eV/Å, and ran climbing-image elastic bands to 0.06, at the one k-point (¼, ¼, ¼) and without the program's default test that a top has only one unstable direction. Its energies are single points with a search for lower electronic states, on a shifted 2×2×2 mesh, with a smooth cutoff centred on 510 eV, and are extrapolated to no smearing. PBEsol and RPBE have the same structures, scaled to the host's volume in that functional, with no relaxation or search of their own, so a very low barrier can come out negative. They start from r²SCAN's state, or for a foreign guest from V to Ni afresh, with a moment on it.", "search": "The learned potential PET-MAD-S 1.6 tried 24 random vacancies, each with up to three of its nearest like atoms. 12 stayed open at both ends of a hop with a barrier, and each took its easiest such hop. r²SCAN ran 10 of them for the host's own atom, and these are among those that it confirmed. So they aren't a fair sample of all its sites, and probably favour that atom over a guest. A guest starts from that atom's band. The potential also relaxed three bowed paths for it, and r²SCAN ran the lowest that went another way, if that was about as low. Other neighbours' hops, and the vacancy's way back round the guest, weren't tried.", "definitions": "The substitution energy is that of exchanging a host atom for the guest, with both elements as reservoirs. It and the binding count from any lower state to which the host relaxed once its atom was put back (host_settled_by_eV). A vacancy's formation energy is against its own element too. The binding is positive where the guest makes the vacancy cheaper to form. The barrier is the path's top over its start. The activation over the host's own atom is the guest's barrier, less that atom's on the same hop and less the binding. An element's reference is its crystal, relaxed in each functional: hexagonal close-packed Ti; face-centred cubic Cu; body-centred cubic Ta. A rate is (kT/h) exp(−barrier/kT), with that prefactor assumed, for a guest that is already at the start. It ignores the hop back, and so is no rate of diffusion. Neighbours lie within 0.45 Å of the sum of the two covalent radii. Charges and volumes are Bader's, and are null where the program warned of unstable basins at or beside the guest, and for Be, whose charges proved erratic. Moments are Hirshfeld's, and in a host that is otherwise no magnet a small one on the cell alone may be an artefact. atoms_near lists those within 3.6 Å of the guest, by their x, y and z from it in Å. band is at the one k-point, and gives each image's distance of the guest from its start in Å, and its energy in eV. Of the other bands, an unfinished one was usually stopped as too high, so its top is no saddle, and one to no well ends under 0.05 eV below its top. band's_warnings are the program's own codes. estimated_change_at_a_relaxed_volume_eV comes from the pressures and the bulk modulus, and isn't included in any value.", "lab_check": "This missed its check. In 14 cases in glasses of metals alone, changes between guests in the main method's mean activation over the host's own atom were set against those in measured activation energies of diffusion (Hahn et al., 1987; Dörner and Mehrer, 1991; Sharma et al., 1994; Faupel et al., 2003). They were off by a mean of 0.28 eV, or 99% of their measured size, and 3 of the 6 over 0.3 eV had the right sign. No barrier, binding, substitution energy or vacancy's energy was checked by itself.", "known_errors": "Sites differ, and one guest's barriers in one host scatter by a median 60% of their mean. A missed path leaves a barrier too high. Twice as many bowed paths from another seed moved 48 barriers by a mean of 0.000 eV (0.0% of their mean size). Going from the one k-point to the mesh moved 1309 barriers of voids and vacancies by a mean of 0.05 eV (5% of their mean size), and a 3×3×3 mesh then moved 16 voids' barriers by a mean of 0.02 eV (1% of their mean size). VASP's r²SCAN, on the same structures, differed from 23 barriers by a mean of 0.005 eV (0.5% of their mean size). The test of a top's order left 13 voids' barriers unchanged, 12 of them in metallic glasses. Three more, in trial cells of nitrides, gave no comparison, as the repeat found a lower start. No larger cell was tried.", "the_host": {"cells": "3 periodic cells with no surface, chosen from four or five for a low energy and no strong Bragg peak, though so small a cell can be partly ordered or demixed. Learned potentials quenched them from the melt (NEP89, under 1 GPa, at about 2 K/ps; PET-MAD-S 1.6 at about 50 K/ps). The learned PET-MAD-S 1.6 annealed each briefly and kept whichever of 550 or more local disturbances, swaps of unlike atoms among them, lowered it, and r²SCAN relaxed it to about zero stress. Such a glass can still settle further, and a deposited film can be more porous, less pure or crystalline.", "atoms_in_a_cell": {"Cu": 50, "Ta": 50}, "in_r²SCAN_without_spin": {"density_g_cm3": 13.54, "one_cell's_rough_bulk_modulus_GPa": 190, "states_at_the_Fermi_level_per_eV_and_atom": 0.66}}, "over_the_hops": {"on_Cu_sites": {"substitution_energy_eV": {"count": 2, "mean": {"r²SCAN": 0.21, "PBEsol": 0.17, "RPBE": 0.16}, "r²SCAN's_range": [0.13, 0.29], "r²SCAN's_standard_error": 0.08, "methods'_agreement_beyond_0.05_eV": {"on_each_member's_sign": {"agree": 2, "disagree": 0}, "on_each_pair's_order": {"agree": 1, "disagree": 0}}}, "binding_to_the_vacancy_eV": {"count": 1, "mean": {"r²SCAN": -0.16, "PBEsol": -0.14, "RPBE": -0.16}, "methods'_agreement_beyond_0.05_eV": {"on_each_member's_sign": {"agree": 1, "disagree": 0}}}, "barrier_eV": {"count": 1, "mean": {"r²SCAN": 0.6, "PBEsol": 0.58, "RPBE": 0.5}, "methods'_agreement_beyond_0.05_eV": {"on_each_member's_sign": {"agree": 1, "disagree": 0}}}, "activation_over_the_host's_own_atom_eV": {"count": 1, "mean": {"r²SCAN": -0.37, "PBEsol": -0.37, "RPBE": -0.31}, "methods'_agreement_beyond_0.05_eV": {"on_each_member's_sign": {"agree": 1, "disagree": 0}}}}, "on_Ta_sites": {"substitution_energy_eV": {"count": 2, "mean": {"r²SCAN": -0.22, "PBEsol": -0.24, "RPBE": -0.21}, "r²SCAN's_range": [-0.34, -0.1], "r²SCAN's_standard_error": 0.12, "methods'_agreement_beyond_0.05_eV": {"on_each_member's_sign": {"agree": 2, "disagree": 0}, "on_each_pair's_order": {"agree": 1, "disagree": 0}}}, "binding_to_the_vacancy_eV": {"count": 2, "mean": {"r²SCAN": 0.11, "PBEsol": 0.09, "RPBE": 0.12}, "r²SCAN's_range": [0.06, 0.15], "r²SCAN's_standard_error": 0.04, "methods'_agreement_beyond_0.05_eV": {"on_each_member's_sign": {"agree": 2, "disagree": 0}, "on_each_pair's_order": {"agree": 1, "disagree": 0}}}, "barrier_eV": {"count": 2, "mean": {"r²SCAN": 0.21, "PBEsol": 0.18, "RPBE": 0.2}, "r²SCAN's_range": [0.1, 0.32], "r²SCAN's_standard_error": 0.11, "methods'_agreement_beyond_0.05_eV": {"on_each_member's_sign": {"agree": 2, "disagree": 0}, "on_each_pair's_order": {"agree": 1, "disagree": 0}}}, "activation_over_the_host's_own_atom_eV": {"count": 2, "mean": {"r²SCAN": -0.32, "PBEsol": -0.28, "RPBE": -0.32}, "r²SCAN's_range": [-0.45, -0.18], "r²SCAN's_standard_error": 0.14, "methods'_agreement_beyond_0.05_eV": {"on_each_member's_sign": {"agree": 2, "disagree": 0}, "on_each_pair's_order": {"agree": 1, "disagree": 0}}}}}, "hops": [{"hop": 1, "cell": 1, "between_sites_of": "Cu", "no_barrier": "From both sites the guest relaxed to within 1 Å of one place, so it makes no hop between them.", "no_binding": "The guest's places with and without the vacancy are 1.5 Å apart, so the difference between two sites might count as binding.", "doubts": ["At the start, the guest lies over 1 Å from its place in the hop of the host's own atom."], "substitution_energy_eV": {"r²SCAN": 0.13, "PBEsol": 0.12, "RPBE": 0.09}, "barrier_of_the_host's_own_atom_eV": {"r²SCAN": 0.41, "PBEsol": 0.36, "RPBE": 0.22}, "vacancy's_formation_energy_with_no_guest_eV": {"r²SCAN": 1.81, "PBEsol": 1.83, "RPBE": 1.63}, "in_r²SCAN": {"with_no_vacancy": {"distance_from_the_site_Å": 0.2, "neighbours": {"Cu": {"count": 5, "shortest_Å": 2.42, "mean_Å": 2.65}, "Ta": {"count": 8, "shortest_Å": 2.73, "mean_Å": 2.99}}, "charge_e": null, "moment_μB": 0.3, "cell's_moment_μB": 0.5, "moment's_size_in_each_method_μB": {"r²SCAN": 0.3, "PBEsol": 0.0, "RPBE": 0.0}}, "at_the_start": {"neighbours": {"Cu": {"count": 2, "shortest_Å": 2.95, "mean_Å": 3.16}, "Ta": {"count": 10, "shortest_Å": 2.63, "mean_Å": 2.99}}, "charge_e": 0.99, "volume_Å³": 12.3, "moment_μB": 0.0, "atoms_near": "Ta 2.03 -0.96 1.37; Ta -2.51 0.96 -0.09; Ta 2.01 -0.63 -1.88; Ta -0.82 2.05 1.89; Ta -1.07 -0.92 -2.58; Cu -0.80 1.69 -2.28; Ta 0.57 -2.80 -0.77; Ta -2.35 -1.96 -0.37; Ta -2.09 -0.53 2.37; Ta 2.73 1.76 0.50; Cu -0.91 3.20 -0.48; Ta -0.31 -2.71 1.99"}}}, {"hop": 2, "cell": 1, "between_sites_of": "Ta", "barrier_eV": {"r²SCAN": 0.32, "PBEsol": 0.29, "RPBE": 0.3}, "end_over_start_eV": {"r²SCAN": 0.16, "PBEsol": 0.14, "RPBE": 0.15}, "substitution_energy_eV": {"r²SCAN": -0.1, "PBEsol": -0.14, "RPBE": -0.1}, "binding_to_the_vacancy_eV": {"r²SCAN": 0.15, "PBEsol": 0.12, "RPBE": 0.16}, "activation_over_the_host's_own_atom_eV": {"r²SCAN": -0.45, "PBEsol": -0.41, "RPBE": -0.47}, "barrier_of_the_host's_own_atom_eV": {"r²SCAN": 0.62, "PBEsol": 0.58, "RPBE": 0.61}, "vacancy's_formation_energy_with_no_guest_eV": {"r²SCAN": 2.24, "PBEsol": 2.27, "RPBE": 2.0}, "log10_of_the_hop's_rate_per_s": {"100 °C": {"r²SCAN": 8.5, "PBEsol": 9.0, "RPBE": 8.8, "spread": 0.5}, "400 °C": {"r²SCAN": 10.7, "PBEsol": 11.0, "RPBE": 10.9, "spread": 0.3}}, "in_r²SCAN": {"with_no_vacancy": {"distance_from_the_site_Å": 0.0, "neighbours": {"Cu": {"count": 4, "shortest_Å": 2.62, "mean_Å": 2.7}, "Ta": {"count": 10, "shortest_Å": 2.56, "mean_Å": 3.03}}, "charge_e": null, "moment_μB": 0.2, "cell's_moment_μB": 0.3}, "at_the_start": {"neighbours": {"Cu": {"count": 4, "shortest_Å": 2.61, "mean_Å": 2.67}, "Ta": {"count": 9, "shortest_Å": 2.83, "mean_Å": 3.15}}, "charge_e": null, "moment_μB": 0.2, "cell's_moment_μB": 0.4, "atoms_near": "Cu 1.01 -1.94 1.43; Cu -0.10 -0.71 -2.55; Cu -0.94 -0.66 2.44; Cu 0.01 1.64 -2.15; Ta 1.46 2.41 0.25; Ta -2.87 0.58 0.80; Ta -2.47 0.49 -1.75; Ta 1.94 -2.16 -1.04; Ta -1.32 2.88 -0.12; Ta -0.64 2.04 2.34; Ta 1.56 0.34 2.81; Ta 2.53 0.68 -2.05; Ta 3.37 0.12 0.62"}, "at_the_top": {"neighbours": {"Cu": {"count": 4, "shortest_Å": 2.52, "mean_Å": 2.72}, "Ta": {"count": 8, "shortest_Å": 2.81, "mean_Å": 3.31}}, "charge_e": 1.28, "volume_Å³": 12.6, "moment_μB": 0.0, "atoms_near": "Cu 0.56 0.05 -2.46; Cu 1.67 -1.20 1.67; Cu -0.28 0.06 2.66; Ta -1.89 1.33 -1.60; Ta -2.30 1.33 1.04; Ta 2.59 -1.35 -0.80; Cu 0.66 2.30 -1.88; Ta 0.50 -3.30 0.21; Cu -0.44 -2.35 2.44; Cu -1.59 -2.84 -1.27; Ta -3.31 -1.00 -0.61; Cu -2.49 -0.92 2.32; Ta 2.04 2.91 0.44"}, "moving_most_across_the_top": "the guest", "at_the_end": {"neighbours": {"Cu": {"count": 7, "shortest_Å": 2.64, "mean_Å": 2.87}, "Ta": {"count": 7, "shortest_Å": 2.8, "mean_Å": 3.09}}, "charge_e": 1.26, "volume_Å³": 12.0, "moment_μB": 0.6, "cell's_moment_μB": 0.7, "moment's_size_in_each_method_μB": {"r²SCAN": 0.6, "PBEsol": 0.0, "RPBE": 0.0}}, "jump_Å": 1.91, "neighbours_left_behind": 7, "other_atoms_that_moved_over_1_Å": [], "band": [[0.0, 0.0], [0.2, 0.06], [0.6, 0.23], [1.0, 0.34], [1.4, 0.24], [1.6, 0.17], [1.9, 0.11]], "moved_with_spin": false, "rise_in_the_cell's_pressure_from_start_to_top_GPa": -0.09, "estimated_change_at_a_relaxed_volume_eV": {"barrier": -0.01}}}, {"hop": 3, "cell": 2, "between_sites_of": "Ta", "barrier_eV": {"r²SCAN": 0.1, "PBEsol": 0.08, "RPBE": 0.1}, "end_over_start_eV": {"r²SCAN": -0.45, "PBEsol": -0.42, "RPBE": -0.42}, "substitution_energy_eV": {"r²SCAN": -0.34, "PBEsol": -0.35, "RPBE": -0.33}, "binding_to_the_vacancy_eV": {"r²SCAN": 0.06, "PBEsol": 0.05, "RPBE": 0.07}, "activation_over_the_host's_own_atom_eV": {"r²SCAN": -0.18, "PBEsol": -0.16, "RPBE": -0.18}, "barrier_of_the_host's_own_atom_eV": {"r²SCAN": 0.22, "PBEsol": 0.18, "RPBE": 0.2}, "vacancy's_formation_energy_with_no_guest_eV": {"r²SCAN": 2.41, "PBEsol": 2.34, "RPBE": 2.19}, "log10_of_the_hop's_rate_per_s": {"100 °C": {"r²SCAN": 11.5, "PBEsol": 11.9, "RPBE": 11.6, "spread": 0.4}, "400 °C": {"r²SCAN": 12.4, "PBEsol": 12.6, "RPBE": 12.4, "spread": 0.2}}, "in_r²SCAN": {"with_no_vacancy": {"distance_from_the_site_Å": 0.0, "neighbours": {"Cu": {"count": 6, "shortest_Å": 2.44, "mean_Å": 2.7}, "Ta": {"count": 7, "shortest_Å": 2.79, "mean_Å": 3.02}}, "charge_e": 1.18, "volume_Å³": 10.9, "moment_μB": 0.0}, "at_the_start": {"neighbours": {"Cu": {"count": 6, "shortest_Å": 2.5, "mean_Å": 2.76}, "Ta": {"count": 5, "shortest_Å": 2.87, "mean_Å": 2.92}}, "charge_e": 1.23, "volume_Å³": 11.7, "moment_μB": 0.0, "atoms_near": "Cu 0.83 -1.42 1.88; Cu 0.77 1.09 2.21; Cu -1.92 1.74 -0.71; Cu 2.26 0.77 -1.34; Ta -2.00 -0.57 -1.98; Ta -0.41 -2.83 -0.31; Cu -1.44 1.93 1.59; Ta 0.68 -1.34 -2.51; Ta 0.14 1.51 -2.54; Ta 0.63 2.90 -0.05; Cu 2.98 -0.83 0.75; Cu 2.82 1.61 0.92"}, "at_the_top": {"neighbours": {"Cu": {"count": 5, "shortest_Å": 2.49, "mean_Å": 2.72}, "Ta": {"count": 8, "shortest_Å": 2.73, "mean_Å": 3.2}}, "charge_e": 1.24, "volume_Å³": 11.9, "moment_μB": 0.0, "atoms_near": "Cu 1.45 -1.28 1.57; Cu -1.38 1.95 -0.99; Cu 1.33 1.22 1.89; Cu -0.89 2.15 1.33; Ta -1.45 -0.43 -2.28; Ta 0.14 -2.76 -0.56; Ta 1.22 -1.20 -2.71; Ta 1.20 2.97 -0.29; Cu 2.75 0.84 -1.46; Ta -2.59 -1.94 -0.18; Ta 0.71 1.64 -2.78; Ta -1.00 -2.40 2.16"}, "moving_most_across_the_top": "the guest", "at_the_end": {"neighbours": {"Cu": {"count": 6, "shortest_Å": 2.52, "mean_Å": 2.85}, "Ta": {"count": 8, "shortest_Å": 2.76, "mean_Å": 3.11}}, "charge_e": 1.26, "volume_Å³": 11.4, "moment_μB": 0.0}, "jump_Å": 1.92, "neighbours_left_behind": 5, "other_atoms_that_moved_over_1_Å": [], "band": [[0.0, 0.0], [0.3, 0.03], [0.6, 0.08], [0.9, 0.03], [1.4, -0.25], [1.7, -0.44], [1.9, -0.49]], "moved_with_spin": false, "rise_in_the_cell's_pressure_from_start_to_top_GPa": -0.06, "estimated_change_at_a_relaxed_volume_eV": {"barrier": 0.0}}}, {"hop": 4, "cell": 3, "between_sites_of": "Cu", "barrier_eV": {"r²SCAN": 0.6, "PBEsol": 0.58, "RPBE": 0.5}, "end_over_start_eV": {"r²SCAN": 0.2, "PBEsol": 0.21, "RPBE": 0.11}, "substitution_energy_eV": {"r²SCAN": 0.29, "PBEsol": 0.22, "RPBE": 0.23}, "binding_to_the_vacancy_eV": {"r²SCAN": -0.16, "PBEsol": -0.14, "RPBE": -0.16}, "activation_over_the_host's_own_atom_eV": {"r²SCAN": -0.37, "PBEsol": -0.37, "RPBE": -0.31}, "barrier_of_the_host's_own_atom_eV": {"r²SCAN": 1.14, "PBEsol": 1.1, "RPBE": 0.97}, "vacancy's_formation_energy_with_no_guest_eV": {"r²SCAN": 0.45, "PBEsol": 0.48, "RPBE": 0.47}, "log10_of_the_hop's_rate_per_s": {"100 °C": {"r²SCAN": 4.8, "PBEsol": 5.1, "RPBE": 6.1, "spread": 1.3}, "400 °C": {"r²SCAN": 8.6, "PBEsol": 8.8, "RPBE": 9.4, "spread": 0.8}}, "in_r²SCAN": {"with_no_vacancy": {"distance_from_the_site_Å": 0.1, "neighbours": {"Cu": {"count": 6, "shortest_Å": 2.46, "mean_Å": 2.65}, "Ta": {"count": 6, "shortest_Å": 2.55, "mean_Å": 2.81}}, "charge_e": 0.95, "volume_Å³": 10.4, "moment_μB": 0.0}, "at_the_start": {"neighbours": {"Cu": {"count": 5, "shortest_Å": 2.48, "mean_Å": 2.61}, "Ta": {"count": 6, "shortest_Å": 2.55, "mean_Å": 2.79}}, "charge_e": 0.88, "volume_Å³": 10.8, "moment_μB": 0.0, "atoms_near": "Cu -0.81 0.62 -2.26; Cu 1.25 1.53 1.58; Ta 1.64 -1.38 1.38; Cu 1.30 2.04 -0.90; Cu -1.22 -2.13 0.89; Ta -1.34 0.18 2.30; Ta 1.40 -0.82 -2.12; Ta -2.70 -0.07 -0.59; Ta -1.24 2.52 -0.19; Cu -1.06 -2.14 -1.54; Ta 3.26 0.38 -0.11; Cu 0.84 -0.05 3.40"}, "at_the_top": {"neighbours": {"Cu": {"count": 4, "shortest_Å": 2.44, "mean_Å": 2.61}, "Ta": {"count": 8, "shortest_Å": 2.45, "mean_Å": 3.07}}, "charge_e": 1.01, "volume_Å³": 11.5, "moment_μB": 0.0, "atoms_near": "Cu -1.98 -1.01 -1.00; Ta 1.47 1.04 -1.66; Cu -1.63 -0.96 1.57; Cu -0.92 2.01 -1.34; Ta 1.27 0.04 2.31; Ta 2.68 -1.07 -0.03; Cu -0.60 -0.19 -2.88; Ta 0.28 -2.97 1.19; Ta -1.46 1.43 2.51; Ta -2.98 1.26 0.03; Ta 0.27 -2.84 -1.92; Cu 1.03 3.31 -0.22; Ta 2.93 1.70 0.76"}, "moving_most_across_the_top": "the guest", "at_the_end": {"neighbours": {"Cu": {"count": 5, "shortest_Å": 2.42, "mean_Å": 2.76}, "Ta": {"count": 7, "shortest_Å": 2.61, "mean_Å": 2.96}}, "charge_e": 0.93, "volume_Å³": 11.6, "moment_μB": 0.0}, "jump_Å": 2.66, "neighbours_left_behind": 6, "other_atoms_that_moved_over_1_Å": [], "band": [[0.0, 0.0], [0.2, 0.05], [0.5, 0.17], [1.0, 0.44], [1.5, 0.58], [2.0, 0.48], [2.5, 0.29], [2.7, 0.26]], "moved_with_spin": false, "rise_in_the_cell's_pressure_from_start_to_top_GPa": 0.19, "estimated_change_at_a_relaxed_volume_eV": {"barrier": 0.01}}}], "run_times": ["r²SCAN relaxations and elastic bands in our DFT code, for a hop into a vacancy, 3 runs (99 atoms): 32 to 36 s each on one H200.", "searches for lower electronic states, and single points in r²SCAN, PBEsol and RPBE, in our DFT code, 6 runs (99 to 100 atoms): 49 to 163 s each on one H200.", "a search for paths on the learned potential PET-MAD-S 1.6, 4 runs (99 atoms): 55 to 530 s each on 4 vCPUs (AMD EPYC).", "r²SCAN relaxations and elastic bands in our DFT code, for a hop into a vacancy, 4 runs (99 atoms): 435 to 1,792 s each on 16 vCPUs (AMD EPYC, Intel Xeon).", "searches for lower electronic states, and single points in r²SCAN, PBEsol and RPBE, in our DFT code, 8 runs (99 to 100 atoms): 1,765 to 15,863 s each on 16 vCPUs (AMD EPYC 9755, Intel Xeon, Intel Xeon 6975P-C).", "r²SCAN relaxations in our DFT code, of a guest on the host's site, 4 runs (100 atoms): 231 to 266 s each on 8 vCPUs (AMD EPYC).", "r²SCAN relaxations and elastic bands in our DFT code, for a hop into a vacancy (99 atoms): 32 s on one H100.", "r²SCAN relaxation of an element's crystal in our DFT code, 3 runs (1 to 2 atoms): 9 to 12 s each on 8 vCPUs (AMD EPYC).", "PBEsol relaxation of an element's crystal in our DFT code, 3 runs (1 to 2 atoms): 7 to 8 s each on 8 vCPUs (AMD EPYC).", "RPBE relaxation of an element's crystal in our DFT code, 3 runs (1 to 2 atoms): 8 to 9 s each on 8 vCPUs (AMD EPYC).", "searches for lower electronic states, and single points in r²SCAN, PBEsol and RPBE, in our DFT code (100 atoms): 58 s on one H100."]}